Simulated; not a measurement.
{"formula": "Tm2ZnS4", "space_group": "Pnma", "property": "relaxed structure and ground state", "method": {"name": "PBE0", "program": "our DFT code", "in_general": "The crystal is relaxed with density functional theory in our DFT code, a plane-wave PAW code, using PBE0, a hybrid functional with a quarter of exact exchange, with spin. DFT starts from a learned potential's guess (PET-MAD or PET-OMat) where that lies near the starting structure, and from the starting structure too where the guess goes far. A few collinear magnetic orders are tried wherever a moment survives, and the relaxation keeps the starting symmetry unless such an order lowers it. All this is at 0 K, for perfectly ordered crystals, without zero-point energy, spin–orbit coupling, a Hubbard U or long-range dispersion forces. Here r²SCAN relaxes each crystal first and searches its magnetic orders. PBE0 then relaxes it again on a coarser k-mesh, and its energy is corrected to the usual mesh by the change that r²SCAN shows between the two. In HSE06, where we tested it, that leaves an error of about 2 meV per atom in an insulator, and up to 20 in a metal. Where both functionals give a crystal no moments and a gap of over 0.15 eV, and r²SCAN shows that the coarser mesh displaces its structure, that is corrected in the same way.", "caveats": ["Tm's empty 4f level may really lie below the conduction band, and narrow the gap.", "PBE0 is meant for wide gaps. In our tests, those that it put under 5 eV were 0.5 eV too wide on average, though ZnO's and AgCl's were a little too narrow.", "Holding 4f in the core can leave false steps in formation energy against La and Lu, which keep it in the valence. We haven't measured them in PBE0. A frozen 4f shell overstates the lanthanides' contraction. In our r²SCAN tests against measured cells, insulators' volumes were typically 2% too large with Pr or Nd and 1 to 2% too small with Dy to Tm, against 0.5% too large with Y, La or Lu.", "Our PAW files hold the 4f electrons of Tm in the core, as those of a trivalent ion, so its 4f moments and levels are left out unless a method treats that shell by name."]}, "notes": ["Tm is calculated as trivalent, with its 4f electrons held in the core, so their moment and levels are left out. Its PAW file is pslibrary's, regenerated by Quantum ESPRESSO 7.5's atomic code with an added f projector that was set by agreement with VASP."], "structure": {"cell": {"a": 13.325, "b": 7.759, "c": 6.272}, "sites": [["Tm", "4a", 0, 0, 0], ["Tm", "4c", 0.2341, 0.25, 0.4965], ["Zn", "4c", 0.408, 0.25, 0.9137], ["S", "4c", 0.0703, 0.25, 0.7448], ["S", "4c", 0.4095, 0.25, 0.2786], ["S", "8d", 0.1683, 0.5123, 0.2427]], "relaxed_in": "PBE0", "starting_structure": "a measured one from the Crystallography Open Database", "before_relaxation": {"space_group": "Pnma", "cell": {"a": 13.308, "b": 7.769, "c": 6.285}, "sites": [["Tm", "4a", 0, 0, 0], ["Tm", "4c", 0.2335, 0.25, 0.4944], ["Zn", "4c", 0.4074, 0.25, 0.9141], ["S", "4c", 0.0703, 0.25, 0.745], ["S", "4c", 0.41, 0.25, 0.279], ["S", "8d", 0.1682, 0.5129, 0.2421]]}}, "values": {"volume_Å3_per_atom": 23.16, "density_g_per_cm3": 5.44, "band_gap_eV": 4.08, "least_direct_gap_eV": 4.08, "magnetic_order_without_4f_moments": "none"}, "measured": ["Measured at an unlisted temperature: a = 13.308 Å, b = 7.769 Å and c = 6.285 Å (Lemoine et al., Acta Crystallographica C, 1990; COD 9007748). The relaxed volume is 0.2% smaller. In the measured cell, the relaxed fractional coordinates put every atom within 0.02 Å of its measured place."], "notes_on_the_results": {"notes": ["Relaxed Tm₂ZnS₄: space group Pnma, 28 atoms in the primitive cell, 23.16 Å³ per atom, 5.44 g/cm³", "Neighbours: Tm1 has 6 S (2 at 2.67, 2 at 2.68 and 2 at 2.71 Å) [TmS₆ octahedron, angles 84 to 96°]. Tm2 has 6 S (1 at 2.68, 1 at 2.71 and 4 at 2.73 Å) [TmS₆ octahedron, angles 83 to 96°]. Zn has 4 S (1 at 2.29, 2 at 2.36 and 1 at 2.38 Å) [ZnS₄ tetrahedron, angles 102 to 117°]. S1 has 1 Zn at 2.38 Å and 3 Tm at 2.68 Å. S2 has 1 Zn at 2.29 Å and 3 Tm (2 at 2.67 and 1 at 2.71 Å). S3 has 1 Zn at 2.36 Å and 3 Tm (1 at 2.71 and 2 at 2.73 Å). The shortest Tm–Zn distance is 3.46 Å and Tm–Tm 3.88 Å.", "Formation energy: −1.935 eV per atom, from hcp Tm (space group P6_3/mmc, with weak antiferromagnetic 5d moments in PBE0), hcp Zn (space group P6_3/mmc) and orthorhombic S₈ (space group Fddd).", "Holding 4f in the core can leave false steps in formation energy against La and Lu, which keep it in the valence. We haven't measured them in PBE0. A frozen 4f shell overstates the lanthanides' contraction. In our r²SCAN tests against measured cells, insulators' volumes were typically 2% too large with Pr or Nd and 1 to 2% too small with Dy to Tm, against 0.5% too large with Y, La or Lu. Tm's empty 4f level may really lie below the conduction band, and narrow the gap.", "Magnetism: no moments. Tm's 4f moment is left out, since its 4f electrons are held in the core.", "r²SCAN had relaxed the crystal to 23.03 Å³ per atom.", "Band gap (PBE0): 4.08 eV, direct, at Γ. On this structure r²SCAN's gap is 2.79 eV, and direct. PBE0 is meant for wide gaps. In our tests, those that it put under 5 eV were 0.5 eV too wide on average, though ZnO's and AgCl's were a little too narrow."]}, "run_times": {"this_calculation": ["The learned potential PET-OMat, first guess at the structure, which DFT may not use (28 atoms): 7 s on 4 vCPUs (Intel Xeon).", "Our DFT code, r²SCAN single point, 2 runs (28 atoms): 21 s (8 k-points) and 29 s (18 k-points, spin-polarised) on 4 vCPUs.", "Our DFT code, r²SCAN single point, 2 runs (28 atoms, 72 k-points): 10 s each on 16 vCPUs.", "Our DFT code, r²SCAN relaxation (28 atoms, 18 k-points, 5 steps): 12 s on 16 vCPUs (AMD EPYC).", "Our DFT code, PBE0 relaxation (28 atoms, 8 k-points, 5 steps): 12 min on 16 vCPUs (Intel Xeon).", "Our DFT code, r²SCAN single point with band energies (28 atoms, 18 k-points, bands at 36 k-points): 12 s on 16 vCPUs (Intel Xeon).", "Our DFT code, r²SCAN single point with band energies (28 atoms, 18 k-points, bands at 4 k-points): 24 s on 4 vCPUs (Intel Xeon).", "Our DFT code, PBE0 single point (28 atoms, 18 k-points): 86 s on 32 vCPUs (Intel Xeon).", "Together these used 4.4 vCPU-hours."]}}